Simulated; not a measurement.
{"property": "capture of carriers at a defect's level", "host": "silicon", "formula": "Si", "space_group": "Fd-3m", "defect": "Te on a site of Si next to an interstitial O", "symbol": "Te_Si–O_i", "level": "(+1/0)", "series": ["Capture at the levels of Te_Si–O_i in silicon", "Capture at the (+1/0) level of Te_Si in silicon, alone and with a neighbouring defect", "Capture at the (+1/0) level of O_i in silicon, alone and with a neighbouring defect"], "method": "Every value is calculated by DFT, and not measured, in our plane-wave PAW DFT code. Each is under its method's name: the screened hybrid HSE06; DD-r²SCAN, which is r²SCAN with a share of 1/ε∞ = 0.089 of unscreened exact exchange; the middle-range hybrid HISS; or plain r²SCAN, whose gap is too narrow. The cell has 216 sites, on r²SCAN's lattice, with a shifted 2×2×2 k-mesh and smooth cutoffs centred on 510 eV (HSE06 and HISS) and 540 eV (DD-r²SCAN and r²SCAN). Each charge's start came from a search of many sites, shapes and spins in r²SCAN and HSE06, on an earlier build. HSE06 relaxed those starts. To find two states that a downhill path joins, one charge's structure is then given the other charge and relaxed. Each method relaxed both states at those spins, and followed each along the line through the minima, with closed shells kept unpolarised. Lower electronic states were searched for at both minima's structures, and not at the other points. The points take a looser SCF tolerance than the default, which moved a test's energy by under 0.2 meV. Where the carrier leaves its orbital on the defect, the difference of the two curves is extended as a straight line. Levels have Kumagai and Oba's correction (Phys. Rev. B 89, 195205), and count from that method's own band edges. Cross-sections follow Alkauskas, Yan and Van de Walle (Phys. Rev. B 90, 075202), on each method's anharmonic curves. All take HSE06's electron–phonon coupling with the bands within 26 meV of the edge, uncorrected for the cell's charge, and a point charge's Sommerfeld factor at HSE06's harmonic mean mass. That analysis is by our own code. There is no spin–orbit coupling, dispersion term, vibrational entropy or narrowing of the gap by vibrations.", "lab_check": {"result": "This kind missed most of the marks that were set before it was compared with measurements. Only its levels passed. The figures are HSE06's, mostly for Si, Ge and GaN, and no gate oxide or silicon nitride was checked.", "levels": "Passed in HSE06 and DD-r²SCAN, and missed in the other two. 55 of 57 were found, and missed by 0.13 eV on average (10% of the gap), and by up to 0.67. DD-r²SCAN's missed by 0.13, HISS's by 0.18 and r²SCAN's by 0.28. Differences within a host missed by 0.14 eV, which is 90% of their mean size, though those over 0.2 eV had the right sign in 93% of pairs. The only three in oxides (Ga₂O₃ and ZnO) were all about 0.4 eV too shallow (34 to 71% of their depth). HSE06's gaps of GaN and AlN are 8% too narrow, and the other hybrids' 5 to 16% too wide. Oxides' gaps may be further off.", "relaxation_energies": "Missed. 20 were too large by 0.17 eV on average (53% of the measured mean), as an offset and not a factor, and the other hybrids' were larger still. In GaN about 0.07 eV of that comes from how the measured ones are defined. Changes within a host were good to 28%, and those over 0.1 eV had the right sign in 96% of pairs. Ten phonon energies were 37% too low, largely as they leave out the ions beyond the cell.", "light": "Missed. All 16 energies were too low, by 0.45 eV on average (17%; DD-r²SCAN's missed by 12% and HISS's by 11%) and by up to 1.3 in ZnO, though changes over 0.2 eV within a host all had the right sign. Ten widths in GaN were within 11% on average, but their order was unreliable.", "cross_sections": "Missed badly. 30 of 44 got a value. The 16 that release under three times their relaxation energy were off by a median factor of 10, and by up to 10⁵. The other 14 were off by a median factor of about 6,000, and by up to 10¹⁰ or more, nearly all too low, as were all 7 at attractive centres.", "barriers": "Missed. The cross-sections' own had a value for only 11, which missed by 0.02 eV on average, or as much as their size. Of the 16 classical barriers on the curves, 8 were under 0.1 eV, and the rest were 0.12 to 2.3 eV. So a high barrier or a small cross-section here doesn't show that the real capture is slow."}, "known_error": "A random sample, of 69 levels of 25 defects, was repeated in HSE06 in a cell about twice as large, at one k-point. In gaps over 2 eV the levels moved by 0.3% of the gap on average, the relaxation energies by 1.5% of their mean and the barriers by 5% of theirs. In narrower gaps those were 1.3%, 7% and 27%, the last mostly in a few cases. Cross-sections typically moved under twofold, but at worst by over 10⁵ (in Ge). By the later, fuller set of those repeats, about one in nine distances between the minima, and one in seven Huang–Rhys factors, moved by 10% or more. Searching 26 crossings in all coordinates changed their barriers by about 20% of their mean, and lowered 5 by over 0.1 eV. In a small cell, VASP's HSE06 repeated 172 sums of the two relaxation energies to 0.3% of their mean in the wider gaps, and to 0.5% in the narrower. In one more it ended in another electronic state, and was 55% higher. A barrier that rests on an extended curve is rough. Searching 61 defects again, with three times the random moves, found a lower state at 7 of their 183 stable charges (4%).", "definitions": "Q is the mass-weighted distance along the straight line from the higher charge's minimum (x = 0) to the lower's (x = 1). A charge's relaxation energy is its energy at the other's structure above its own minimum. Its phonon energy is from the cell's curvature along Q about that minimum, and its Huang–Rhys factor counts the phonons in its relaxation. A barrier on the curves is the least classical energy at which the two states meet, with the carrier at its band's edge. Tunnelling or a crossing off the line can make a real activation energy far lower, and a repulsive centre's field adds to it. Marcus's is (released − λ)²/4λ, for the mean relaxation energy λ, where the two are within twofold. A capture is inverted if it releases more than the final charge's relaxation energy. Light's energies are vertical ones, between the level and that band's edge. They're given where they lie in the gap and both charges keep the carrier on the defect, and don't show that it glows. A width is at half height, for a Gaussian. It takes one vibration along the line for all those in the cell, and so is narrower than they would give wherever soft and stiff ones both take part. A cross-section is for direct capture by many phonons alone, into one final structure, and is the coefficient over √(3kT/m), with the density-of-states mass. It leaves out capture through excited or hydrogen-like states, other vibrations, Auger capture and light, so a real one can be far larger. The carrier is taken to be in its band, though many oxides trap holes by themselves. A host's atom between the sites, with an empty site beside it, has sometimes just swung aside by about 1 Å, with its bonds whole. A small v is a vacancy.", "notes_with_values_in_HSE06_unless_they_name_another_method": ["Some of these results are doubtful; see the notes after them."], "band_gap_eV": {"HSE06": 1.14, "DD-r²SCAN": 1.15, "HISS": 1.42, "r²SCAN": 0.77}, "level_above_valence_band_eV": {"HSE06": 1.04, "DD-r²SCAN": 1.0, "HISS": 1.33, "r²SCAN": 0.69}, "distance_between_the_minima_u½Å": {"HSE06": 0.45, "DD-r²SCAN": 0.47, "HISS": 0.41, "r²SCAN": 0.42}, "longest_move_of_an_atom_Å": {"HSE06": 0.04, "DD-r²SCAN": 0.05, "HISS": 0.04, "r²SCAN": 0.04}, "states": [{"charge": 1, "net_spin_μB": 1, "structure_in_HSE06": "One Te lies on a 4-fold site of Si, with 4 Si at 2.57 to 2.67 Å and 1 O at 2.98 Å. One O lies between the sites, with 2 Si at 1.60 to 1.63 Å. Those two atoms are 2.98 Å apart. Of the host's other atoms, these have drawn apart: Si–Si from 2.36 to 3.17 Å.", "relaxation_energy_eV": {"HSE06": 0.01, "DD-r²SCAN": 0.01, "HISS": 0.01, "r²SCAN": 0.01}, "phonon_energy_meV": {"HSE06": 24, "DD-r²SCAN": 23, "HISS": 25, "r²SCAN": 22}, "Huang_Rhys_factor": {"HSE06": 0.6, "DD-r²SCAN": 0.61, "HISS": 0.5, "r²SCAN": 0.46}}, {"charge": 0, "net_spin_μB": 0, "structure_in_HSE06": "One Te lies on a 4-fold site of Si, with 4 Si at 2.58 to 2.70 Å and 1 O at 2.96 Å. One O lies between the sites, with 2 Si at 1.61 to 1.63 Å. Those two atoms are 2.96 Å apart. Of the host's other atoms, these have drawn apart: Si–Si from 2.36 to 3.16 Å.", "relaxation_energy_eV": {"HSE06": 0.01, "DD-r²SCAN": 0.01, "HISS": 0.01, "r²SCAN": 0.01}, "phonon_energy_meV": {"HSE06": 23, "DD-r²SCAN": 23, "HISS": 24, "r²SCAN": 21}, "Huang_Rhys_factor": {"HSE06": 0.57, "DD-r²SCAN": 0.59, "HISS": 0.48, "r²SCAN": 0.44}}], "electron_capture": {"reaction": "Te_Si–O_i(+1) + e⁻ → Te_Si–O_i(0)", "centre": "attractive", "energy_released_eV": {"HSE06": 0.1, "DD-r²SCAN": 0.14, "HISS": 0.09, "r²SCAN": 0.08}, "barrier_rests_on_an_extended_curve_in": "HSE06, DD-r²SCAN, HISS and r²SCAN", "barrier_on_the_curves_eV": {"HSE06": "0.2 to 0.3, by where the extension begins", "DD-r²SCAN": "0.4 to 0.7, by where the extension begins", "HISS": "0.1 to 0.3, by where the extension begins", "r²SCAN": 0.21}, "Marcus's_barrier_eV": {"HSE06": 0.13, "DD-r²SCAN": 0.31, "HISS": 0.12, "r²SCAN": 0.12}, "emitted_light_eV": {"HSE06": 0.09, "DD-r²SCAN": 0.13, "HISS": 0.08, "r²SCAN": 0.07}, "its_width_at_0_K_eV": {"HSE06": 0.04, "DD-r²SCAN": 0.04, "HISS": 0.04, "r²SCAN": 0.03}, "absorbed_light_that_frees_the_carrier_eV": {"HSE06": 0.11, "DD-r²SCAN": 0.16, "HISS": 0.1, "r²SCAN": 0.09}, "no_cross_section": "No usable electron–phonon coupling was obtained."}, "hole_capture": {"reaction": "Te_Si–O_i(0) + h⁺ → Te_Si–O_i(+1)", "centre": "neutral", "energy_released_eV": {"HSE06": 1.04, "DD-r²SCAN": 1.0, "HISS": 1.33, "r²SCAN": 0.69}, "barrier_on_the_curves_eV": {"HSE06": "over 2.5", "DD-r²SCAN": "over 2.5", "HISS": "over 2.5", "r²SCAN": "over 2.5"}, "Marcus's_barrier_eV": {"HSE06": "over 2.5", "DD-r²SCAN": "over 2.5", "HISS": "over 2.5", "r²SCAN": "over 2.5"}, "emitted_light_eV": {"HSE06": 1.03, "DD-r²SCAN": 0.99, "HISS": 1.32, "r²SCAN": 0.68}, "its_width_at_0_K_eV": {"HSE06": 0.05, "DD-r²SCAN": 0.04, "HISS": 0.04, "r²SCAN": 0.04}, "absorbed_light_that_frees_the_carrier_eV": {"HSE06": 1.05, "DD-r²SCAN": 1.02, "HISS": 1.34, "r²SCAN": 0.7}, "doubts_on_the_cross_section": "In HSE06 the capture releases over three times its relaxation energy, where one vibration gives far too little, and other routes usually take over.", "direct_multiphonon_cross_section_at_300_K_cm²": {"HSE06": "under 1e-24", "DD-r²SCAN": "under 1e-24", "HISS": "under 1e-24", "r²SCAN": "under 1e-24"}, "in_HSE06": {"coupling_eV_per_u½Å": 0.0031, "coupling_taken_at": "Te_Si–O_i(0)", "Sommerfeld_factor_at_300_K": 1.0}}, "agreement_between_methods": {"the_level_lies": {"in the gap's upper half": "HSE06, DD-r²SCAN, HISS and r²SCAN"}, "the_electron's_capture_is": {"inverted": "HSE06, DD-r²SCAN, HISS and r²SCAN"}, "the_hole's_capture_is": {"inverted": "HSE06, DD-r²SCAN, HISS and r²SCAN"}, "range_of_λ_among_the_hybrids_as_percent_of_its_mean": 13}, "atoms_in_HSE06": {"orbital_that_takes_the_carrier": "By Löwdin's projections at x = 0.5 and one k-point, which can make like atoms differ, it has 12% on Si4 (mostly p), 7% on Si5 (mostly p), 6% on Si1 (mostly p) and 6% on Te1 (mostly s), and 25% on the half of the atoms that is furthest from the defect.", "bonds_and_near_distances_that_change_most_Å_from_+1_to_0": ["Si4–Te1 2.673 → 2.700", "Si5–Te1 2.673 → 2.699", "Si4–Si8 2.337 → 2.327", "Si7–Si5 2.337 → 2.327", "Si4–Si10 2.329 → 2.320", "Si9–Si5 2.329 → 2.320"], "columns": "atom | place at x = 0, in Å from the defect's middle | move to x = 1, in Å | moments at x = 0 and 1, in μB", "nearest_atoms": ["O1 | 1.04 0.25 -1.04 | -0.02 -0.02 0.03 | 0.00 0.00", "Te1 | -1.04 -0.25 1.04 | -0.01 -0.01 0.01 | 0.04 0.00", "Si1 | 0.33 1.50 -0.33 | -0.01 -0.01 0.01 | 0.05 0.00", "Si2 | 2.05 -0.53 -2.05 | -0.01 0.00 0.01 | 0.00 0.00", "Si3 | -2.49 1.29 2.50 | -0.01 0.01 0.01 | 0.04 0.00", "Si4 | -2.42 -1.80 -0.64 | -0.02 -0.02 -0.02 | 0.10 0.00", "Si5 | 0.64 -1.80 2.43 | 0.02 -0.02 0.02 | 0.10 0.00", "Si6 | 0.51 -1.74 -3.30 | 0.00 0.00 0.01 | 0.00 0.00", "Si7 | -0.91 -3.04 3.66 | 0.00 0.00 0.00 | 0.01 0.00", "Si8 | -3.66 -3.04 0.92 | 0.00 0.00 0.00 | 0.01 0.00", "Si9 | 1.86 -0.26 3.67 | 0.00 0.00 0.00 | 0.01 0.00", "Si10 | -3.67 -0.26 -1.86 | 0.00 0.00 0.00 | 0.01 0.00"]}, "curves_in_HSE06": {"columns": "x | Q in u½Å | the cell's energy in eV above its own minimum, of Te_Si–O_i(+1) | of Te_Si–O_i(0). Brackets mark a point that the curve leaves out, as one charge's electrons are changing their state there or before it, and a dash one that wasn't obtained.", "points": ["-12.73 | -5.79 | 2.630 | –", "-9.67 | -4.40 | 1.438 | –", "-6.37 | -2.90 | 0.602 | (0.716)", "-3.08 | -1.40 | 0.141 | 0.218", "0.00 | 0.00 | 0.000 | 0.013", "0.25 | 0.11 | 0.001 | 0.007", "0.50 | 0.23 | 0.004 | 0.003", "0.75 | 0.34 | 0.008 | 0.001", "1.00 | 0.45 | 0.015 | 0.000", "4.26 | 1.94 | 0.261 | 0.139", "7.78 | 3.54 | 0.852 | 0.597", "11.41 | 5.19 | 1.797 | 1.394", "15.30 | 6.96 | 3.155 | 2.592"]}, "host_crystal": {"primitive_cell_Å": ["0.0000 2.7221 -2.7221", "-2.7221 -2.7221 0.0000", "0.0000 2.7221 2.7221"], "supercell_matrix": [[-3, -6, -3], [-3, 0, 3], [-3, 0, -3]], "nearest_image_Å": 16.3, "means_over_directions_in_HSE06": {"optical_permittivity": 11.22, "static_permittivity": 11.2}, "masses_of_one_band_and_valley_in_HSE06": {"electron": {"density_of_states": 0.32, "harmonic_mean": 0.26}, "hole": {"density_of_states": 0.57, "harmonic_mean": 0.22}}}, "notes_on_the_results": {"notes_with_values_in_HSE06_unless_they_name_another_method": ["In HSE06, DD-r²SCAN, HISS and r²SCAN the carrier's orbital reaches across much of the cell, so its values may depend on the cell's size."]}, "run_times": ["HSE06 relaxation and search for lower electronic states in our DFT code, 3 runs (217 atoms): 52 to 85 s each on one H100.", "HSE06 in our DFT code: both charges' relaxations, the points of both curves, and the searches for lower electronic states (217 atoms): 586 s on one H100.", "HSE06 relaxation of the perfect supercell, and band edges in the primitive cell, in our DFT code (216 atoms): 22 s on one H200.", "HSE06 electron–phonon couplings with the band edges in our DFT code (217 atoms): 257 s on one H100.", "DD-r²SCAN in our DFT code: both charges' relaxations, the points of both curves, and the searches for lower electronic states (217 atoms): 906 s on one H100.", "DD-r²SCAN relaxation of the perfect supercell, and band edges in the primitive cell, in our DFT code (216 atoms): 25 s on one H200.", "HISS in our DFT code: both charges' relaxations, the points of both curves, and the searches for lower electronic states (217 atoms): 621 s on one H100.", "HISS relaxation of the perfect supercell, and band edges in the primitive cell, in our DFT code (216 atoms): 36 s on one H200.", "r²SCAN in our DFT code: both charges' relaxations, the points of both curves, and the searches for lower electronic states (217 atoms): 4,945 s on 32 vCPUs (AMD EPYC 9755).", "r²SCAN relaxation of the perfect supercell, and band edges in the primitive cell, in our DFT code (216 atoms): 52 s on 32 vCPUs (AMD EPYC)."]}